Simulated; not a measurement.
{"formula": "V5P4", "space_group": "I4/m", "property": "magnetic ground state among collinear orders", "method": {"name": "r²SCAN", "program": "dft", "known_error": "On metals of V to Ni other than oxides and halides in our tests, it told rightly whether a magnet has a net moment or is an antiferromagnet in 82 of 96, made strong magnets' net moments 14% too large on average, and gave moments to 13 of 22 that have no magnetic order. Its competing phases and elements may have used any of our builds. Put on one zero, their energies agreed within 0.13 meV per atom in nine of ten, but about one magnetic run in fifty ended in another state."}, "structure": {"cell": {"a": 8.99, "c": 3.144}, "sites": [["V", "2a", 0, 0, 0], ["V", "8h", 0.3037, 0.3736, 0], ["P", "8h", 0.0585, 0.2763, 0]], "relaxed_in": "r²SCAN", "starting_structure": "a calculated one from the Open Quantum Materials Database"}, "values": {"magnetic_order": "none", "kind_of_order_is_decided_in_this_method": true, "net_moment_μB_per_formula_unit": 0.0}, "ground_state": {"method": "r²SCAN", "program": "dft", "energy_above_hull_meV_per_atom": 99}, "notes_on_the_results": {"notes": ["No lower state came from starting with parallel or opposed spins."]}}